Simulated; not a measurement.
{"formula": "Tl3Ce3HfS8", "space_group": "R-3m", "property": "Bader charges", "method": {"name": "r²SCAN+rVV10, with Bader's analysis of the density", "program": "our DFT code", "known_error": "In our tests on over 100 crystals, our DFT code's and VASP's mean charges of an element differed by 0.01 e in the median, and by about 0.3 e at most, in perchlorates, where our DFT code's match a calculation with all the electrons."}, "notes": ["A Bader charge is not an oxidation state: in a salt it's usually smaller, and in an alloy it also counts how the atoms share the space.", "Our own script averages the atoms' charges, and gives any maximum of the density on a bond between two like atoms of a non-metal or metalloid to those atoms.", "The values leave out spin–orbit coupling.", "The remaining notes are on the crystal's structure and ground state.", "r²SCAN leaves the 4f electron of trivalent Ce at the Fermi level, which can make an insulator a metal. A partly filled 4f shell has several states in r²SCAN, and a calculation can end in one that is up to 0.1 eV per atom above the lowest.", "Beside the open 4f shell of trivalent Ce, Eu or Yb, the gap in r²SCAN+rVV10 usually opens at the 4f levels, and was 4 to 8 times too narrow in our tests on five oxides.", "r²SCAN+rVV10 can choose the wrong magnetic order, or give one to a crystal that really has none."], "caution": "The crystal's structure or ground state is in some doubt; see the notes after the results.", "structure": {"cell": {"a": 8.161, "c": 22.329}, "sites": [["Tl", "9d", 0.5, 0, 0.5], ["Ce", "9e", 0.5, 0, 0], ["Hf", "3a", 0, 0, 0], ["S", "6c", 0, 0, 0.264], ["S", "18h", 0.1515, 0.8485, 0.0647]], "relaxed_in": "r²SCAN+rVV10", "starting_structure": "a calculated one from the Alexandria database"}, "values": {"mean_charges_e": {"Tl": 0.63, "Ce": 1.86, "Hf": 2.26, "S": -1.22}, "mean_basin_volumes_Å3": {"Tl": 31.2, "Ce": 20.6, "Hf": 12.6, "S": 30.9}}, "ground_state": {"method": "r²SCAN+rVV10", "program": "our DFT code", "energy_above_hull_meV_per_atom": 46, "magnetic_order": "antiferromagnetic", "kind_of_order_is_decided_in_this_method": false}, "notes_on_the_results": {"notes": ["The basins leave out 3% of the cell, where the density is under 0.001 electrons per bohr³.", "The remaining notes are on the crystal's structure and ground state.", "The magnetic order is undecided, since the lowest states are too close to rank with confidence.", "The magnetic order is in doubt, since the runs that ranked the orders may have filled the orbitals differently.", "The ground state's band edges weren't searched for again with spin–orbit coupling, so its gap with that may be too wide."]}, "run_times": {"this_property": ["Our DFT code, r²SCAN+rVV10 single point with Bader charges (30 atoms, 54 k-points, spin-polarised): 20 min on 16 vCPUs (Intel Xeon)."]}}